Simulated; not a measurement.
{"formula": "CaV(CO3)2", "space_group": "R-3", "property": "magnetic ground state among collinear orders", "method": {"name": "r²SCAN+U (U = 1 eV on V)", "program": "dft", "known_error": "On oxides and halides with a U in our tests, it told rightly whether a magnet has a net moment or is an antiferromagnet in 158 of 184, missed measured ordered moments by 0.3 μB on average, and gave an order to 10 of 11 that really have none. Its competing phases and elements may have used any of our builds. Put on one zero, their energies agreed within 0.13 meV per atom in nine of ten, but about one magnetic run in fifty ended in another state."}, "notes": ["The moments are spins alone, and a site's is that within a sphere whose radius is about 0.4 of its atom's shortest bond.", "In our tests on oxides, the gap in r²SCAN with a U missed measured ones by 0.5 eV on average, and was about as often too wide as too narrow."], "caution": "Some of these results are doubtful; see the notes after them.", "values": {"magnetic_order": "ferromagnetic", "kind_of_order_is_decided_in_this_method": false, "net_moment_μB_per_formula_unit": 3.0, "magnetisation_T": 0.32, "site_moments_μB": {"V": 2.29}, "list_of_orders": [{"order": "spins opposed in none of the V–V pairs at 4.87 Å and all at 6.04 Å", "energy_meV_per_magnetic_atom": -0.1}, {"order": "parallel spins", "energy_meV_per_magnetic_atom": 0}, {"order": "spins opposed in 2/3 of the V–V pairs at 4.87 Å and 2/3 at 6.04 Å", "energy_meV_per_magnetic_atom": 0.2}, {"order": "spins opposed in 2/3 of the V–V pairs at 4.87 Å and 1/3 at 6.04 Å", "energy_meV_per_magnetic_atom": 0.2}]}, "structure": {"cell": {"a": 4.872, "c": 16.019}, "sites": [["Ca", "3a", 0, 0, 0], ["V", "3b", 0, 0, 0.5], ["C", "6c", 0, 0, 0.2438], ["O", "18f", 0.0224, 0.2744, 0.2447]], "relaxed_in": "r²SCAN+U (U = 1 eV on V)", "starting_structure": "a calculated one from the Open Quantum Materials Database"}, "ground_state": {"method": "r²SCAN+U", "program": "dft", "energy_above_hull_meV_per_atom": 15}, "notes_on_the_results": {"notes": ["By their coarse meshes of k-points, the list's energies can be several meV off.", "The lowest orders that were compared lie within 1 meV per magnetic atom of each other, so in this method the crystal would order only below about 10 K, if at all, unless other pairs of spins couple more strongly.", "The magnetic order is undecided, since the lowest states are too close to rank with confidence. One of them has opposed spins and no net moment, and the values are for another.", "No state is clearly lower than this one, of those found from five collinear starts. The list's distances and energies, per V, are from rougher runs with fewer k-points, on the structure relaxed from parallel spins. With the full k-points, and relaxed only where that promised a gain, the best other state lies 0.2 meV per V lower. That is so slight that parallel spins are shown by convention. The gap depends on the order: in r²SCAN+U and on the same k-points, another state, with opposed spins and no net moment, has a gap that is 0.08 eV wider. The list leaves out the state without moments, which lies at +3185."]}}